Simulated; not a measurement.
{"formula": "La2NiAl7Ge4", "space_group": "P-42_1m", "property": "electric field gradients and quadrupole couplings", "method": {"name": "r²SCAN", "program": "our DFT code", "known_error": "In our tests on 74 crystals, 83 quadrupole couplings of various elements lay typically 10% from the measured ones, and within 25% four times in five, though small ones can be far off."}, "notes": ["The gradients are for atoms at rest. Vzz is the tensor's principal value of largest size. A coupling is the size of eQVzz/h, for the isotope's tabulated quadrupole moment Q (Stone, IAEA, INDC(NDS)-0833, 2021). A site's number counts its element's sites in the structure's order.", "The gradient at Ni is less sure than the known error says. In our repeats of gradients over 0.3 × 10²¹ V/m² that passed our other checks, our DFT code's and VASP's sizes differed by over a quarter at 17 of 48 sites of Ni and 12 of 44 of Ir, against 4% of all others."], "caution": "Some of these results are doubtful; see the notes after them.", "values": {"sites": {"La": {"Vzz_1e21_V_per_m2": 3.07, "asymmetry": 0.9, "isotope": "139La", "quadrupole_coupling_size_MHz": 15.3, "highest_NQR_line_MHz": 2.99}, "Ni": {"Vzz_1e21_V_per_m2": 1.05, "asymmetry": 0.0, "isotope": "61Ni", "quadrupole_coupling_size_MHz": 4.12, "highest_NQR_line_MHz": 2.06}, "Al1": {"Vzz_1e21_V_per_m2": 2.48, "asymmetry": 0.52, "Vzz_axis": "along c (towards a neighbouring Ge)", "isotope": "27Al", "quadrupole_coupling_size_MHz": 8.8, "highest_NQR_line_MHz": 2.52}, "Al2": {"Vzz_1e21_V_per_m2": -1.7, "asymmetry": 0.05, "Vzz_axis": "along c (towards a neighbouring Ge)", "isotope": "27Al", "quadrupole_coupling_size_MHz": 6.03, "highest_NQR_line_MHz": 1.81}, "Al3": {"Vzz_1e21_V_per_m2": 2.88, "asymmetry": 0.63, "Vzz_axis": "at 87° to its shortest bond (to Ni)", "isotope": "27Al", "quadrupole_coupling_size_MHz": 10.2, "highest_NQR_line_MHz": 2.87}, "Al4": {"Vzz_1e21_V_per_m2": 2.94, "asymmetry": 0.63, "Vzz_axis": "at 86° to its shortest bond (to Ni)", "isotope": "27Al", "quadrupole_coupling_size_MHz": 10.4, "highest_NQR_line_MHz": 2.93}, "Ge1": {"Vzz_1e21_V_per_m2": 1.37, "asymmetry": 0.16, "isotope": "73Ge", "quadrupole_coupling_size_MHz": 6.51, "highest_NQR_line_MHz": 1.08}, "Ge2": {"Vzz_1e21_V_per_m2": 0.13, "asymmetry": 0.73, "isotope": "73Ge", "quadrupole_coupling_size_MHz": 0.636, "highest_NQR_line_MHz": 0.101}, "Ge3": {"Vzz_1e21_V_per_m2": -5.62, "asymmetry": 0.97, "isotope": "73Ge", "quadrupole_coupling_size_MHz": 26.6, "highest_NQR_line_MHz": 4.08}}}, "structure": {"cell": {"a": 5.938, "c": 15.547}, "sites": [["La", "4d", 0, 0, 0.2587], ["Ni", "2a", 0, 0, 0], ["Al", "2c", 0, 0.5, 0.3545], ["Al", "4e", 0.2096, 0.7096, 0.569], ["Al", "4e", 0.2459, 0.7459, 0.9168], ["Al", "4e", 0.2547, 0.7547, 0.0829], ["Ge", "2c", 0, 0.5, 0.1881], ["Ge", "2c", 0, 0.5, 0.8085], ["Ge", "4e", 0.2822, 0.7822, 0.4125]], "relaxed_in": "r²SCAN", "starting_structure": "a guess, made by putting other elements into another crystal's structure, and relaxing or resizing it with learned potentials"}, "ground_state": {"method": "r²SCAN", "program": "our DFT code", "energy_above_hull_meV_per_atom": 12, "magnetic_order": "none"}, "notes_on_the_results": {"notes": ["By Löwdin's projections, Al1's p orbital along the axis of Vzz holds 0.59 electrons, and the two across it 0.77 each on average; Al3's p orbital along the axis of Vzz holds 0.58 electrons, and the two across it 0.77 each on average; Al4's p orbital along the axis of Vzz holds 0.57 electrons, and the two across it 0.77 each on average. These counts move charge from anions to cations, so they compare only between sites with like neighbours, and to about 0.03 electron. In our tests such counts followed large changes of a gradient, but not always those of about 10%.", "At La, Ni, Ge1, Ge2 and Ge3, a coarser mesh of k-points may change the gradient by up to a quarter, or by 0.04 × 10²¹ V/m² where it is small.", "Where the asymmetry is near 1, Vzz's sign and axis say little."]}, "run_times": {"this_property": ["Our DFT code, r²SCAN single point with electric field gradients, 2 runs (28 atoms): 22 s (100 k-points) and 34 s (196 k-points) on 16 vCPUs (AMD EPYC).", "Our DFT code, r²SCAN single point (28 atoms, 196 k-points): 39 s on 16 vCPUs (AMD EPYC).", "Together these used 25 vCPU-minutes."]}}